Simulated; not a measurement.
{"title": "Al dissolved in Ti₂N", "series": ["Al in conducting nitrides, between the sites", "Al in conducting nitrides, on a metal's site", "Al in conducting nitrides, on a non-metal's site", "Guests in Ti₂N, between the sites", "Guests in Ti₂N, on the N site", "Guests in Ti₂N, on the Ti site"], "method": "Plane-wave PAW DFT in our DFT code, in a neutral periodic cell of the ideal crystal, of fixed size, at 0 K, with no zero-point energy or spin–orbit coupling. The learned potential PET-MAD-S 1.6 proposed starting structures, and gives none of the values. r²SCAN relaxed them with quicker settings: a 2×2×2 k-mesh, a smearing of 0.2 eV, coarser grids, larger cores for a host's late metals, and plane waves that fade out around 390 eV. r²SCAN's energies are single points at those structures, on a 6×6×6 mesh (interpolated from a coarser one) with that cutoff at 510 eV and a search for lower electronic and magnetic states, and are extrapolated from a smearing of 0.1 eV to none. PBEsol, RPBE and optB86b-vdW gave single points on the coarse mesh, with spin only where r²SCAN has moments and with those structures stretched to each one's own lattice, and take r²SCAN's correction for the mesh.", "definitions": "A solution energy is that of putting one guest atom in the crystal, and is positive where that costs energy. The guest comes from face-centred cubic Al. A removed host atom goes to a reservoir at either of two limits. Each is where the host meets that pure element (hexagonal close-packed Ti; N₂ gas) or, if that comes first, where the other element's vacancies cost nothing. Each method has its own limits, which are named as in r²SCAN. These are outer bounds, which ignore antisites, the host's other compounds and any that the guest would form. A relaxation volume is by how much the defect would swell the crystal at a fixed shape (which the bulk modulus also assumes), from the cell's pressure. The strain energy is roughly what that swelling would take off the solution energy, and hasn't been taken off. A route's highest saddle includes the making of any vacancy, and so is its activation energy in equilibrium, along its easiest direction. Routes and sites that aren't listed aren't compared, and may be lower.", "known_errors": "These solution energies haven't been checked against measurements. Interstitials' barriers in compounds haven't been checked against measurements. In compounds, activation energies were on average 51% off the measured ones, and 9 of 10 were too high. That misses our mark for the values. In tests, a final mesh 1.6 times as dense moved 9 solution energies by 0.03 eV on average (0.9% of their size, and 0.06 eV at most). Cells of twice the size moved 15 solution energies by 0.05 eV on average (1.4% of their size, and 0.19 eV at most). VASP in our DFT code's place moved 9 solution energies by 0.01 eV on average (0.3% of their size, and 0.03 eV at most).", "host": {"name": "Ti₂N", "structure": "anti-rutile", "space_group": "P4_2/mnm (136)", "r²SCAN lattice constants, Å": [4.935, 4.935, 3.023], "r²SCAN bulk modulus, GPa": 217, "supercell": "96 sites, at least 11.57 Å from their images", "formation energy, eV per atom": {"r²SCAN": -1.47, "PBEsol": -1.47, "RPBE": -1.18, "optB86b-vdW": -1.45}, "r²SCAN chemical potentials, in eV from the pure elements'": {"Ti-rich": {"Ti": 0.0, "N": -4.4}, "N-rich": {"Ti": -2.2, "N": 0.0}}}, "sites": {"on the Ti site": {"solution energy, eV": {"against pure Ti": {"r²SCAN": 1.95, "PBEsol": 1.89, "RPBE": 1.83, "optB86b-vdW": 1.85}, "Ti-rich": {"r²SCAN": 1.95, "PBEsol": 1.89, "RPBE": 1.83, "optB86b-vdW": 1.85}, "N-rich": {"r²SCAN": -0.25, "PBEsol": -0.32, "RPBE": 0.06, "optB86b-vdW": -0.32}}, "agreement": "r²SCAN, PBEsol, RPBE and optB86b-vdW put its value against pure Ti from 1.83 to 1.95 eV, a spread of 6% of r²SCAN's value.", "in r²SCAN": {"guest's nearest atoms' distances, Å": {"N": [2.02, 2.05, 2.05]}, "guest's moment, μB": 0.0, "relaxation volume, Å³": -1.8, "those distances in the perfect crystal, Å": {"N": [2.07, 2.07, 2.07]}, "guest's distance from the site, Å": 0.02, "largest move of a host atom, Å": 0.04, "strain energy of the fixed cell, eV": 0.0, "atoms around the guest (x y z from it, Å)": "N -1.43 -1.43 0.00; N 1.00 1.01 1.48; N 1.00 1.00 -1.48; Ti 2.04 2.04 0.00; Ti -0.44 -2.45 1.50; Ti -2.45 -0.44 1.50; Ti -0.44 -2.45 -1.51; Ti -2.45 -0.44 -1.51; Ti 2.46 -0.45 1.51; Ti -0.46 2.46 1.51; Ti 2.45 -0.45 -1.51; Ti -0.46 2.46 -1.51; Ti 0.01 0.01 3.02; Ti 0.01 0.01 -3.03"}}, "on the N site": {"solution energy, eV": {"against pure N": {"r²SCAN": 7.75, "PBEsol": 7.93, "RPBE": 6.79, "optB86b-vdW": 7.74}, "Ti-rich": {"r²SCAN": 3.34, "PBEsol": 3.51, "RPBE": 3.24, "optB86b-vdW": 3.39}, "N-rich": {"r²SCAN": 7.75, "PBEsol": 7.93, "RPBE": 6.79, "optB86b-vdW": 7.74}}, "agreement": "r²SCAN, PBEsol, RPBE and optB86b-vdW put its value against pure N from 6.79 to 7.93 eV, a spread of 15% of r²SCAN's value.", "in r²SCAN": {"guest's nearest atoms' distances, Å": {"Ti": [2.32, 2.32, 2.35, 2.35, 2.35, 2.35]}, "guest's moment, μB": 0.0, "relaxation volume, Å³": 19.7, "those distances in the perfect crystal, Å": {"Ti": [2.07, 2.07, 2.07, 2.07, 2.07, 2.07]}, "guest's distance from the site, Å": 0.0, "largest move of a host atom, Å": 0.3, "strain energy of the fixed cell, eV": 0.22, "atoms around the guest (x y z from it, Å)": "Ti -1.64 -1.64 0.00; Ti 1.64 1.64 0.00; Ti 1.08 -1.08 -1.79; Ti 1.08 -1.08 1.79; Ti -1.08 1.08 -1.78; Ti -1.08 1.08 1.78; N 0.00 0.00 -3.13; N 0.00 0.00 3.13"}}, "added, as an interstitial": {"solution energy, eV": {"r²SCAN": 4.78, "PBEsol": 4.52, "RPBE": 4.49, "optB86b-vdW": 4.36}, "agreement": "r²SCAN, PBEsol, RPBE and optB86b-vdW put it from 4.36 to 4.78 eV, a spread of 9% of r²SCAN's value.", "in r²SCAN": {"form": "The guest lies off the sites, 1.93 Å from the nearest.", "guest's nearest atoms' distances, Å": {"Ti": [2.32, 2.32, 2.32, 2.32, 2.79, 2.79, 2.79, 2.79], "N": [2.66, 2.66, 2.66, 2.66]}, "guest's moment, μB": 0.0, "relaxation volume, Å³": 12.9, "atoms around the guest (x y z from it, Å)": "Ti -1.78 1.24 0.80; Ti 1.78 -1.24 0.80; Ti -1.24 -1.78 -0.81; Ti 1.24 1.78 -0.81; N 0.00 -2.55 0.75; N 0.00 2.55 0.75; N 2.55 0.00 -0.75; N -2.55 0.00 -0.75; Ti -0.97 -1.41 2.20; Ti 0.97 1.41 2.20; Ti 1.41 -0.97 -2.21; Ti -1.41 0.97 -2.21; N 2.51 -0.02 2.28; N -2.51 0.02 2.28; N -0.02 -2.51 -2.28; N 0.02 2.51 -2.28", "strain energy of the fixed cell, eV": 0.1}}}, "compared": {"Ti-rich": {"lowest of these sites": {"r²SCAN": "Ti site", "PBEsol": "Ti site", "RPBE": "Ti site", "optB86b-vdW": "Ti site"}, "each route's highest saddle over the guest on its lowest site, eV": {"as an interstitial": {"r²SCAN": 2.91, "PBEsol": 2.72, "RPBE": 2.75, "optB86b-vdW": 2.59}, "by Ti vacancies": {"r²SCAN": 5.98, "PBEsol": 6.2, "RPBE": 5.43, "optB86b-vdW": 5.94}}, "lowest of these routes": {"r²SCAN": "as an interstitial", "PBEsol": "as an interstitial", "RPBE": "as an interstitial", "optB86b-vdW": "as an interstitial"}}, "N-rich": {"lowest of these sites": {"r²SCAN": "Ti site", "PBEsol": "Ti site", "RPBE": "Ti site", "optB86b-vdW": "Ti site"}, "each route's highest saddle over the guest on its lowest site, eV": {"as an interstitial": {"r²SCAN": 5.12, "PBEsol": 4.93, "RPBE": 4.53, "optB86b-vdW": 4.77}, "by Ti vacancies": {"r²SCAN": 3.77, "PBEsol": 3.99, "RPBE": 3.66, "optB86b-vdW": 3.76}}, "lowest of these routes": {"r²SCAN": "by Ti vacancies", "PBEsol": "by Ti vacancies", "RPBE": "by Ti vacancies", "optB86b-vdW": "by Ti vacancies"}}}, "run_times": ["r²SCAN relaxation of the perfect supercell, in our DFT code (96 atoms): 59 s on 16 vCPUs (AMD EPYC).", "r²SCAN single points at the full cutoff, on the fine mesh with a search for lower electronic states, and on the coarse mesh, in our DFT code, 7 runs (96 to 97 atoms): 592 to 1,086 s each on 16 vCPUs (AMD EPYC, Intel Xeon).", "single points in PBEsol, RPBE, optB86b-vdW, in our DFT code, 4 runs (96 to 97 atoms): 85 to 777 s each on 8 vCPUs (AMD EPYC, Intel Xeon).", "relaxations of a reference crystal or molecule in each functional, in our DFT code, 8 runs (2 to 6 atoms): 4 to 43 s each on 8 vCPUs (AMD EPYC).", "a search for single sites' forms with the learned potential PET-MAD-S 1.6, which only proposes structures, 2 runs (96 atoms): 120 to 124 s each on 4 vCPUs (AMD EPYC).", "r²SCAN relaxations of one site, in our DFT code, 2 runs (96 atoms): 64 to 77 s each on 8 vCPUs (AMD EPYC).", "a search for forms and paths with the learned potential PET-MAD-S 1.6, which only proposes structures (97 atoms): 1,323 s on 8 vCPUs (AMD EPYC).", "a stretch of the search for the lowest path, which is many r²SCAN relaxations and elastic bands, in our DFT code, 2 runs (97 atoms): 1,279 to 2,784 s each on 16 vCPUs (AMD EPYC).", "single points in HSE06, in our DFT code (97 atoms): 43 s on one H200."]}